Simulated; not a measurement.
{"property": "binding energies and charge levels of a defect pair", "host": "4H-SiC", "formula": "SiC", "space_group": "P6_3mc", "defect": "Al on a site of Si next to a vacancy of C", "symbol": "Al_Si–v_C", "method": "The defects' values and the gaps are calculated by DFT, and not measured. The main ones are the hybrid HSE06's, with r²SCAN's beside them where those were obtained. The program is the DFT code, a plane-wave PAW code, at 420 eV, with one mean-value k-point in each supercell. In every functional the cell is held at r²SCAN's lattice, and the host's sites and the distances between them are r²SCAN's. At each charge r²SCAN relaxed many starts in the small cell (sites, bonds made or broken, spins and random moves), and the best of those in the main cell. HSE06 then relaxed the best few at the charges that might be stable, with further starts where a carrier might settle on one atom. In the main cell the lowest states' energies add r²SCAN's change from that k-point to a 2×2×2 mesh. Charged cells have Kumagai and Oba's correction (Phys. Rev. B 89, 195205), by our own code, with the static permittivity. Band edges are the perfect crystal's in the same functional, a hybrid's from a coarse mesh plus r²SCAN's change to a fine one, and they aren't shifted to the measured gap. As a check of the size, r²SCAN's lowest structures were relaxed again in the large cell. There is no spin–orbit coupling, dispersion term or vibrational energy. Each run's spin is collinear and fixed. Open shells with no net spin were tried only on dangling bonds in a covalent crystal, or where some moments had turned over by themselves. Holes on separate anions were mostly tried only with parallel spins, so their net spin is undecided.", "known_error": "Against 60 measured levels of pairs, most of them in Si and none a deep one in an oxide, this method's HSE06 missed by 0.09 eV on average and by at most 0.42, so close levels or spins may be in the wrong order, and 14 of the 60 came out metastable or at or beyond a band's edge. Against 18 measured binding energies HSE06 missed by 0.21 eV on average and by at most 0.74, nearly always binding too strongly. Other functionals' values weren't checked against measurements. Levels in wide-gap oxides and nitrides are probably less sure, since they move with the share of exact exchange. The large cell moved about 95% of r²SCAN's levels and bindings by 0.09 eV or less, though it tends to move a layered host's further. Searching 61 defects again, with three times the random moves, found a lower state in HSE06 for 5 of them, by 0.2 to 0.5 eV, and at 7 of 183 stable charges.", "definitions": "The two parts are nearest neighbours of their kinds of site, and an interstitial lies beside its partner or on an atom beside it. A binding energy is the separate parts' energy less the pair's, so it's positive where they attract. At a fixed charge the parts share it in the cheapest way that their counted states allow, which may leave a hole (h⁺) or an electron (e⁻) to the crystal. At a given Fermi level each has its own stable charge, and electrons come and go at that level. A neutral defect is the lowest of its neutral state and its charged ones with their carriers given to the crystal, at the band's edge or self-trapped. Each charge has the lowest sites, shape and spin that were found for it, so a level may join states on unlike sites. Levels are thermodynamic. Stable charges, structures and unlabelled values are HSE06's. A level at or just beyond an edge is of a localised state, and may lie inside the real gap, above all where HSE06's is too narrow. Another functional's values are for the same charges, from its own valence band, and may lie outside its own gap. They're left out where no such state was obtained in it, or its lowest isn't counted. A state isn't counted if a carrier has over 30% of its weight spread on the far half of the atoms, so shallow, hydrogen-like levels are missing, and such a donor or acceptor shows as charged across the gap. Nor is one in which the host breaks down at an extreme charge, by joining its anions with more holes than the parts bring or by further atoms leaving their sites, though most that have a milder charge's shape do count, as do most pairs with v_O at +2. Such states weren't searched in full. A state's energy is its cell's less the perfect cell's, with its electrons exchanged at the valence band's top and no reservoir for its atoms. Its nearest atoms are in Å from its middle. An atom's moment is the spin in its share of the cell, which can be a neighbour's dangling bond's. A small v is a vacancy.", "notes_with_values_in_HSE06_unless_they_name_another_method": ["Some of these results are doubtful; see the notes after them."], "band_gap_eV": {"HSE06": 3.14, "r2SCAN": 2.6}, "binding_energies": {"at_fixed_charge": [{"reaction": "Al_Si(-1) + v_C(+2) → Al_Si–v_C(+1)", "binding_eV": {"HSE06": 1.63, "r2SCAN": 1.57, "r2SCAN_in_the_large_cell": 1.56}}, {"reaction": "Al_Si(-1) + v_C(+1) → Al_Si–v_C(0)", "binding_eV": {"HSE06": 1.31, "r2SCAN": 1.22, "r2SCAN_in_the_large_cell": 1.21}}, {"reaction": "Al_Si(-1) + v_C(0) → Al_Si–v_C(-1)", "binding_eV": {"HSE06": 0.64, "r2SCAN": 0.58, "r2SCAN_in_the_large_cell": 0.56}}, {"reaction": "Al_Si(-1) + v_C(-1) → Al_Si–v_C(-2)", "binding_eV": {"HSE06": 0.3, "r2SCAN": 0.25, "r2SCAN_in_the_large_cell": 0.25}}], "by_fermi_level_in_HSE06": [{"fermi_level": "the valence band's top", "reaction": "Al_Si(0) + v_C(+2) + e⁻ → Al_Si–v_C(+1)", "binding_eV": {"HSE06": 1.47}}, {"fermi_level": "mid-gap", "reaction": "Al_Si(-1) + v_C(+2) → Al_Si–v_C(+1)", "binding_eV": {"HSE06": 1.63}}, {"fermi_level": "the conduction band's bottom", "reaction": "Al_Si(-1) + v_C(-2) → Al_Si–v_C(-2) + e⁻", "binding_eV": {"HSE06": -0.1}}], "between_neutral_defects_in_HSE06": {"binding_eV": {"HSE06": 2.89}, "with_their_carriers_in_the_crystal": []}, "further_apart_in_r2SCAN": {"charge": -1, "about": "Some pairings beyond nearest neighbours, on the nearest pair's kinds of site, each relaxed once at its spin, with no search. A negative energy means that it's bound more strongly.", "pairings": [{"sites_apart_Å": 3.61, "energy_above_the_nearest_pair_eV": {"r2SCAN": 0.56}}]}}, "stable_charges_in_HSE06": [1, 0, -1, -2], "charge_transition_levels": [{"transition": "(+1/0)", "above_valence_band_eV": {"HSE06": 1.99, "r2SCAN": 1.56, "r2SCAN_in_the_large_cell": 1.56}, "below_conduction_band_in_HSE06_eV": 1.16}, {"transition": "(0/-1)", "above_valence_band_eV": {"HSE06": 2.42, "r2SCAN": 2.09, "r2SCAN_in_the_large_cell": 2.07}, "below_conduction_band_in_HSE06_eV": 0.72}, {"transition": "(-1/-2)", "above_valence_band_eV": {"HSE06": 3.06, "r2SCAN": 2.56, "r2SCAN_in_the_large_cell": 2.57}, "below_conduction_band_in_HSE06_eV": 0.08}], "parts_alone": {"Al_Si": {"stable_charges_in_HSE06": [0, -1], "charge_transition_levels": [{"transition": "(0/-1)", "above_valence_band_eV": {"HSE06": 0.16}, "below_conduction_band_in_HSE06_eV": 2.98}]}, "v_C": {"stable_charges_in_HSE06": [2, 1, 0, -1, -2], "charge_transition_levels": [{"transition": "(+2/+1)", "above_valence_band_eV": {"HSE06": 1.66, "r2SCAN": 1.21, "r2SCAN_in_the_large_cell": 1.21}, "below_conduction_band_in_HSE06_eV": 1.48}, {"transition": "(+1/0)", "above_valence_band_eV": {"HSE06": 1.75, "r2SCAN": 1.45, "r2SCAN_in_the_large_cell": 1.42}, "below_conduction_band_in_HSE06_eV": 1.39}, {"transition": "(0/-1)", "above_valence_band_eV": {"HSE06": 2.72, "r2SCAN": 2.23, "r2SCAN_in_the_large_cell": 2.26}, "below_conduction_band_in_HSE06_eV": 0.42}, {"transition": "(-1/-2)", "above_valence_band_eV": {"HSE06": 2.74, "r2SCAN": 2.35, "r2SCAN_in_the_large_cell": 2.34}, "below_conduction_band_in_HSE06_eV": 0.4}]}}, "states": [{"method": "HSE06, with r²SCAN's change to the finer mesh in its energy", "charge": 3, "stable_for_fermi_levels_eV": null, "net_spin_μB": 0, "structure": "One Al lies 0.33 Å from a 4-fold site of Si, with 3 C at 1.90 to 1.91 Å. A 4-fold site of C is empty, 2.22 Å from the Al.", "energy_eV": {"HSE06": 352.664}, "of_which_Kumagai_Oba_correction_eV": 1.172}, {"method": "HSE06, with r²SCAN's change to the finer mesh in its energy", "charge": 2, "stable_for_fermi_levels_eV": null, "net_spin_μB": 1, "structure": "One Al lies on a 4-fold site of Si, with 3 C at 1.92 to 1.93 Å. A 4-fold site of C is empty, 2.07 Å from the Al. Its largest moments, in μB, are 0.15 on Si, 0.15 on Si, 0.14 on Si and 0.11 on Al.", "energy_eV": {"HSE06": 352.159}, "of_which_Kumagai_Oba_correction_eV": 0.486}, {"method": "HSE06, with r²SCAN's change to the finer mesh in its energy", "charge": 1, "stable_for_fermi_levels_eV": [0.0, 1.99], "net_spin_μB": 0, "structure": "One Al lies on a 4-fold site of Si, with 3 C at 1.93 Å. A 4-fold site of C is empty, 2.04 Å from the Al.", "energy_eV": {"HSE06": 351.644}, "of_which_Kumagai_Oba_correction_eV": 0.093, "nearest_atoms": ["Al 0.00 0.00 -1.02", "C 0.00 1.87 -1.50", "C 1.62 -0.93 -1.50", "C -1.62 -0.94 -1.50", "Si -1.61 0.93 1.69", "Si 1.61 0.93 1.69", "Si 0.00 -1.86 1.69"], "next_state_found": {"method": "HSE06, with r²SCAN's change to the finer mesh in its energy", "higher_by_eV": {"HSE06": 0.03}, "net_spin_μB": 0, "structure": "One Al lies on a 4-fold site of Si, with 3 C at 1.94 Å. A 4-fold site of C is empty, 1.97 Å from the Al."}}, {"method": "HSE06, with r²SCAN's change to the finer mesh in its energy", "charge": 0, "stable_for_fermi_levels_eV": [1.99, 2.42], "net_spin_μB": 1, "structure": "One Al lies on a 4-fold site of Si, with 3 C at 1.96 to 1.97 Å. A 4-fold site of C is empty, 1.87 Å from the Al. Its largest moments, in μB, are 0.38 on Si, 0.11 on Si and 0.10 on Si.", "energy_eV": {"HSE06": 353.629}, "of_which_Kumagai_Oba_correction_eV": 0, "nearest_atoms": ["Al 0.00 0.88 0.30", "Si 1.50 -1.81 0.39", "Si -1.50 -1.81 0.39", "C -1.60 1.80 -0.35", "C 1.61 1.80 -0.35", "C 0.00 0.86 2.28", "Si 0.00 -0.84 -2.29"], "next_state_found": {"method": "HSE06, with r²SCAN's change to the finer mesh in its energy", "higher_by_eV": {"HSE06": 0.04}, "net_spin_μB": 1, "structure": "One Al lies on a 4-fold site of Si, with 3 C at 1.95 to 1.96 Å. A 4-fold site of C is empty, 1.92 Å from the Al. Its largest moments, in μB, are 0.36 on Si and 0.17 on Si."}}, {"method": "HSE06, with r²SCAN's change to the finer mesh in its energy", "charge": -1, "stable_for_fermi_levels_eV": [2.42, 3.06], "net_spin_μB": 0, "structure": "One Al lies on a 4-fold site of Si, with 3 C at 1.97 to 2.05 Å. A 4-fold site of C is empty, 1.76 Å from the Al.", "energy_eV": {"HSE06": 356.05}, "of_which_Kumagai_Oba_correction_eV": 0.226, "nearest_atoms": ["Al 0.00 0.85 0.24", "Si 1.36 -1.80 0.49", "Si -1.38 -1.81 0.49", "Si 0.00 -0.72 -2.13", "C -1.60 1.85 -0.30", "C 1.61 1.85 -0.30", "C 0.00 0.88 2.28"], "next_state_found": {"method": "HSE06, with r²SCAN's change to the finer mesh in its energy", "higher_by_eV": {"HSE06": 0.02}, "net_spin_μB": 0, "structure": "One Al lies on a 4-fold site of Si, with 3 C at 1.97 to 2.07 Å. A 4-fold site of C is empty, 1.74 Å from the Al."}}, {"method": "HSE06, with r²SCAN's change to the finer mesh in its energy", "charge": -2, "stable_for_fermi_levels_eV": [3.06, 3.14], "net_spin_μB": 1, "structure": "One Al lies 0.36 Å from a 4-fold site of Si, with 3 C at 2.05 to 2.11 Å and 1 Si at 2.64 Å. A 4-fold site of C is empty, 1.53 Å from the Al. Its largest moments, in μB, are 0.24 on Si, 0.23 on Si and 0.10 on Al.", "energy_eV": {"HSE06": 359.106}, "of_which_Kumagai_Oba_correction_eV": 0.781, "nearest_atoms": ["Al 0.63 0.37 0.23", "Si -2.09 0.49 0.47", "Si -0.62 -2.07 0.48", "Si -0.50 -0.29 -2.07", "C 2.46 -0.42 -0.27", "C 0.87 2.34 -0.27", "C 0.86 0.49 2.32"], "next_state_found": {"method": "HSE06, with r²SCAN's change to the finer mesh in its energy", "higher_by_eV": {"HSE06": 0.02}, "net_spin_μB": 1, "structure": "One Al lies 0.37 Å from a 4-fold site of Si, with 3 C at 2.06 to 2.09 Å. A 4-fold site of C is empty, 1.51 Å from the Al. Its largest moments, in μB, are 0.23 on Si, 0.23 on Si and 0.12 on Al."}}, {"method": "HSE06, with r²SCAN's change to the finer mesh in its energy", "charge": -3, "stable_for_fermi_levels_eV": null, "net_spin_μB": 0, "structure": "One Al lies 0.50 Å from a 4-fold site of Si, with 3 C at 2.12 to 2.13 Å and 3 Si at 2.56 to 2.57 Å. A 4-fold site of C is empty, 1.39 Å from the Al.", "energy_eV": {"HSE06": 362.605}, "of_which_Kumagai_Oba_correction_eV": 1.67}], "search": {"charges_tried": [-3, -2, -1, 0, 1, 2, 3], "r2SCAN_relaxations_in_the_small_cell": 366, "r2SCAN_relaxations_in_the_main_cell": 82, "HSE06_relaxations": 24}, "host_crystal": {"lattice": "relaxed in r²SCAN", "primitive_cell_Å": ["3.0775 0.0000 0.0000", "-1.5388 2.6652 0.0000", "0.0000 0.0000 10.0765"], "atoms_Å": ["Si 0.0000 0.0000 10.0762", "Si 0.0000 0.0000 5.0380", "Si 0.0000 1.7768 2.5194", "Si 1.5388 0.8884 7.5577", "C 0.0000 0.0000 1.8885", "C 0.0000 0.0000 6.9268", "C 0.0000 1.7768 4.4143", "C 1.5388 0.8884 9.4526"], "static_permittivity_in_r2SCAN_xx_yy_zz": [9.7, 9.7, 10.4], "supercells": {"small": {"atoms": 96, "nearest_image_Å": 10.7}, "main": {"atoms": 160, "nearest_image_Å": 12.3, "matrix": [[0, 4, 0], [2, -1, -1], [-5, -2, 0]], "k_point": [0.188, 0.145, 0.25]}, "large": {"atoms": 320, "nearest_image_Å": 15.9}}}, "notes_on_the_results": {"notes_with_values_in_HSE06_unless_they_name_another_method": ["Al_Si–v_C(-1) has another spin within 0.1 eV, so its spin is undecided."]}, "run_times": ["search of many r²SCAN relaxations, four at a time, in the small cell, 12 runs (95 to 96 atoms): 517 to 1,027 s each on 16 vCPUs (AMD EPYC).", "r²SCAN relaxation, in the main cell, 84 runs: 26 to 187 s each on 8 vCPUs (AMD EPYC).", "HSE06 band edges, in the primitive cell (8 atoms): 8 s on 32 vCPUs (AMD EPYC).", "r²SCAN band edges, in the primitive cell, 2 runs (8 atoms): 6 to 10 s each on 32 vCPUs (AMD EPYC).", "HSE06 relaxation, in the main cell, 25 runs: 5 to 12 s each on one H100.", "r²SCAN single point, in the main cell on 2×2×2 k-points, 36 runs: 27 to 92 s each on 16 vCPUs (AMD EPYC).", "r²SCAN single point, in the main cell, 15 runs: 20 to 54 s each on 8 vCPUs (AMD EPYC).", "r²SCAN relaxation, in the large cell: 31 s on 32 vCPUs (AMD EPYC).", "r²SCAN relaxation, in the large cell, 4 runs: 4 to 6 s each on one H100."]}